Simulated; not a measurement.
{"formula": "C30H24N10O2", "space_group": "P-1", "property": "effective masses", "method": {"name": "r²SCAN+rVV10 without spin–orbit coupling or phonons, as the bare bands' conductivity masses, averaged over each edge's carriers at 300 K", "program": "The DFT code and BoltzTraP2 26.3.1"}, "notes": ["A carrier's mass is the harmonic mean over directions.", "The distance to the next band is the least at one k-point, among the states within 0.1 eV of the edge.", "A density-of-states mass gives the effective density of states at 300 K, and can lie under the conductivity mass where a band isn't parabolic.", "Values are capped at 50 mₑ. A heavier mass is only rough, and the interpolation's noise can make it far too light.", "Coordinates of k are in the reciprocal axes of the conventional cell.", "The remaining notes are on the crystal's structure and ground state.", "In a crystal of molecules, the gap in r²SCAN+rVV10 was typically 35 to 45% narrower than by G₀W₀ in our tests."], "values": {"electron_mass_mₑ": 5.0, "electron_masses_by_direction_mₑ": {"at 4° from [110]": 2.5, "along [1−10]": 5.9, "at 2° from the normal to the ab plane": 27}, "electron_density_of_states_mass_mₑ": 4.4, "effective_density_of_conduction_states_at_300_K_per_cm3": 2.3e+20, "conduction_bottom_at": "Γ", "distance_to_the_next_conduction_band_eV": 0.16, "hole_mass_mₑ": "over 50", "hole_masses_by_direction_mₑ": {"at 4° from [011]": "over 50", "at 21° from a": "over 50", "at 25° from [110]": "over 50"}, "hole_density_of_states_mass_mₑ": 19, "effective_density_of_valence_states_at_300_K_per_cm3": 2.1e+21, "valence_top_at": "zone-boundary point k = (0.5, −0.5, 0)", "distance_to_the_next_valence_band_eV": 1.07}, "structure": {"cell": {"a": 7.059, "b": 7.511, "c": 12.942, "alpha": 104.75, "beta": 93.39, "gamma": 108.31}, "sites": [["C", "2i", 0.0179, 0.4038, 0.0765], ["C", "2i", 0.1234, 0.8965, 0.2723], ["C", "2i", 0.1634, 0.5657, 0.9462], ["C", "2i", 0.1795, 0.4678, 0.0228], ["C", "2i", 0.1979, 0.9545, 0.1847], ["C", "2i", 0.1934, 0.2142, 0.3739], ["C", "2i", 0.1921, 0.3514, 0.4757], ["C", "2i", 0.236, 0.6052, 0.6032], ["C", "2i", 0.2724, 0.1529, 0.194], ["C", "2i", 0.2699, 0.2854, 0.29], ["C", "2i", 0.2934, 0.812, 0.663], ["C", "2i", 0.3173, 0.0467, 0.8212], ["C", "2i", 0.362, 0.9536, 0.6094], ["C", "2i", 0.3837, 0.1976, 0.7739], ["C", "2i", 0.4104, 0.1491, 0.6661], ["H", "2i", 0.0301, 0.3285, 0.1364], ["H", "2i", 0.0301, 0.1634, 0.5666], ["H", "2i", 0.0627, 0.7421, 0.2671], ["H", "2i", 0.1969, 0.8449, 0.1118], ["H", "2i", 0.2915, 0.6991, 0.846], ["H", "2i", 0.3204, 0.4441, 0.0405], ["H", "2i", 0.3338, 0.2044, 0.1279], ["H", "2i", 0.299, 0.0784, 0.906], ["H", "2i", 0.3239, 0.4417, 0.3013], ["H", "2i", 0.3727, 0.9068, 0.5244], ["H", "2i", 0.4107, 0.3477, 0.82], ["H", "2i", 0.4659, 0.2609, 0.6255], ["O", "2i", 0.3265, 0.6327, 0.8982], ["N", "2i", 0.1081, 0.3003, 0.5595], ["N", "2i", 0.1199, 0.0221, 0.3656], ["N", "2i", 0.1351, 0.4604, 0.642], ["N", "2i", 0.2743, 0.5449, 0.5011], ["N", "2i", 0.2745, 0.8581, 0.7682]], "relaxed_in": "r²SCAN+rVV10", "starting_structure": "a measured one from the Crystallography Open Database"}, "ground_state": {"method": "r²SCAN+rVV10", "program": "dft", "energy_above_hull_meV_per_atom": 218, "magnetic_order": "none"}, "notes_on_the_results": {"notes": ["Holes, whose edge lies at the zone-boundary point k = (0.5, −0.5, 0): 150 mₑ at 4° from [011], 490 at 21° from a and 1000 at 25° from [110], with a harmonic mean of 310. Their density-of-states mass, with all bands and valleys, is 19.1 mₑ. At the edge's own wavevector, the next band lies 1.13 eV lower. Among the states within 0.1 eV of the edge, that vertical distance falls to about 1.07 eV.", "The remaining notes are on the crystal's structure and ground state.", "Its volume ends 7% smaller than in the measured structure from which it began. The calculation leaves out thermal and zero-point expansion."], "on_the_method": {"known_error": "We have no test on crystals of molecules or on bands as narrow as its electrons' and holes', whose masses depend strongly on the functional, and whose real carriers often hop as small polarons."}}, "run_times": {"this_property": ["r²SCAN+rVV10 single point with band energies, 5 runs (66 atoms, 18 k-points): from 17 s (bands at 46 k-points) to 1.7 min (bands at 320 k-points) on 16 vCPUs, summing to 4.4 min.", "BoltzTraP2, band interpolation and Boltzmann transport (66 atoms, 4 bands, 309 irreducible k-points): 3 s on 4 vCPUs (AMD EPYC).", "Together these used 71 vCPU-minutes."]}}